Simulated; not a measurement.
{"formula": "CoGa2IrO8", "space_group": "Cmmm", "property": "Mössbauer parameters", "of": {"nucleus": "193Ir"}, "method": {"name": "r²SCAN", "program": "dft", "known_error": "These runs use the DFT code's usual PAW data, as the ground state did."}, "notes": ["The hyperfine field rests on the calculated magnetic order, leaves out its orbital and dipolar parts, which can be as large, and isn't given as a value. It has hardly been tested at this nucleus, and may be several times off.", "Spin–orbit coupling is left out, which can move the gradients at and beside Ir. In our tests it moved some heavy elements' by next to nothing, and Bi's in Bi₂Se₃ by over half.", "The gradients are those of the magnetic state, whose order, uneven filling of the orbitals or slight distortion can give a site a gradient or an asymmetry that the structure's symmetry forbids.", "The gradient at Ir depends on how its open d shell is filled, which spin–orbit coupling, left out here, can change. In our tests on four salts of Fe with nearly degenerate d orbitals, the splittings were mostly 1.6 to 3 times too large.", "The remaining notes are on the crystal's structure and ground state.", "r²SCAN+U can choose the wrong magnetic order, or give one to a crystal that really has none."], "caution": "The crystal's structure or ground state is in some doubt; see the notes after the results.", "structure": {"cell": {"a": 6.202, "b": 6.411, "c": 5.959}, "sites": [["Co", "2a", 0, 0, 0], ["Ga", "4l", 0, 0.5, 0.2404], ["Ir", "2d", 0, 0, 0.5], ["O", "4g", 0.2941, 0, 0], ["O", "4h", 0.303, 0, 0.5], ["O", "8n", 0, 0.1878, 0.2456]], "relaxed_in": "r²SCAN+U (U = 2.3 eV on Co)", "starting_structure": "a calculated one from the Alexandria database"}, "values": {"sites": {"Ir": {"isomer_shift_mm_per_s": 0.75, "quadrupole_splitting_mm_per_s": -5.66, "Vzz_1e21_V_per_m2": -36.0, "asymmetry": 0.34, "Vzz_axis": "along c", "contact_hyperfine_field_T": null}}}, "ground_state": {"method": "r²SCAN+U", "program": "dft", "energy_above_hull_meV_per_atom": 84, "magnetic_order": "antiferromagnetic"}, "notes_on_the_results": {"notes": ["The parameters are for atoms at rest. Velocities are for the γ ray of 73 keV. They are calculated without the U, on the structure and in the magnetic order that r²SCAN+U gave. The splitting has the sign of eQVzz, for the ground level's tabulated quadrupole moment Q of +751 mb (Stone, IAEA, INDC(NDS)-0833, 2021).", "At Ir the calculation gives a contact hyperfine field of size 32.0 T.", "By Löwdin's projections in the DFT code, Ir's d orbitals hold 6.65 electrons, and dxy + dx²−y² − (dxz + dyz)/2 − dz² is −0.25, with z along the axis of Vzz. These counts move charge from anions to cations, so they compare only between sites with like neighbours, and to about 0.03 electron. A positive imbalance makes Vzz more positive, but uneven p orbitals, which aren't counted, often outweigh it.", "The isomer shift is against Ir metal, from the density at the nucleus by a straight line that is fitted to the measured shifts of 7 sites. So few sites make the known error itself unsure, and five of them are complex ions, which we calculated in salts of our own choice.", "The remaining notes are on the crystal's structure and ground state.", "The electrons with a U may settle in several states, and this is the lowest that a search found in this cell.", "The crystal comes out as a metal with its U, which suits insulators: a U favours moments, and an order of charges or orbitals that would open a gap can be missed."]}, "run_times": {"this_property": ["r²SCAN single point with electric field gradients (24 atoms, 784 k-points, spin-polarised): 1.7 min on 16 vCPUs (Intel Xeon).", "r²SCAN single point with electric field gradients on a coarser k-mesh as a check (24 atoms, 360 k-points, spin-polarised): 30 s on 16 vCPUs (Intel Xeon).", "r²SCAN single point (24 atoms, 36 k-points, spin-polarised): 31 s on 4 vCPUs (AMD EPYC).", "r²SCAN single point, 2 runs (24 atoms, 360 k-points, spin-polarised): 76 to 84 s each on 16 vCPUs.", "Together these used 80 vCPU-minutes."]}}